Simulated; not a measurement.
{"formula": "GeB3", "space_group": "Imma", "property": "surface energy and band edges", "of": {"face": "(1 1 0)", "termination": "B, with 2 B at 0.31 Å beneath it as cut"}, "method": {"name": "r²SCAN on a slab, with HSE06 for the band edges that are marked so", "program": "dft", "known_error": "In our tests on ten faces, ionisation energies were on average 0.4 eV off in HSE06 and 0.8 in r²SCAN, and up to 1.1 and 1.7 too low (MgO), and seven faces' affinities 0.3 and 0.4 eV off on average, and up to 0.9 and 1.2; the surface energy is untested."}, "notes": ["The band edges are the crystal's own, and leave out the face's states in the gap.", "The cut breaks 6.2 Ge–Ge (2.51 to 2.67 Å), 4.2 B–B (1.74 Å) and 4.2 Ge–B (2.08 Å) bonds per nm², for the two new faces together.", "The slab is bare and stoichiometric. A learned potential (PET-OMat) chose its cut and starting positions, from which r²SCAN relaxed it, with its middle held. A reconstruction may have been missed.", "The remaining notes are on the crystal's structure and ground state.", "The gap in r²SCAN is typically 20 to 30% too narrow, by our tests."], "values": {"surface_energy_J_per_m2": 1.98, "ionisation_energy_eV": 4.98, "electron_affinity_eV": 3.11, "ionisation_energy_hse06_eV": 5.15, "electron_affinity_hse06_eV": 2.81, "gap_at_face_eV": 1.0, "filled_surface_states_above_valence_top_eV": 0.46, "empty_surface_states_below_conduction_bottom_eV": 0.41, "tensile_surface_stress_averaged_over_directions_N_per_m": -1.2, "outer_atoms_move_out_from_slab_middle_A": {"B": -0.18}}, "structure": {"cell": {"a": 8.471, "b": 12.801, "c": 6.273}, "sites": [["Ge", "8h", 0, 0.1521, 0.0037], ["Ge", "8i", 0.2262, 0.25, 0.5595], ["B", "8h", 0, 0.0673, 0.7254], ["B", "8h", 0, 0.072, 0.2803], ["B", "16j", 0.1086, 0.1099, 0.5031], ["B", "16j", 0.1749, 0.0015, 0.3449]], "relaxed_in": "r²SCAN", "starting_structure": "a guess, made by putting other elements into another crystal's structure, and relaxing or resizing it with learned potentials", "slab": {"atoms": 96, "thickness_A": 21.2, "surface_cell": {"a": 6.27, "b": 8.29, "gamma": 67.8}}}, "ground_state": {"method": "r²SCAN", "program": "dft", "energy_above_hull_meV_per_atom": 0, "magnetic_order": "none"}, "run_times": {"this_property": ["The learned potential PET-OMat, first guess at the structure, which DFT may not use (32 atoms): 9 s on 4 vCPUs (AMD EPYC).", "The learned potential PET-OMat, screening and relaxations of candidate slabs, 4 runs: from 2.5 min (at most 128 atoms, 1 face) to 12 min (at most 128 atoms, 13 faces) on 16 vCPUs, summing to 26 min.", "r²SCAN single point, 12 runs: from 12 s (64 atoms, 12 k-points, cell with vacuum) to 80 s (96 atoms, 63 k-points, cell with vacuum) on 16 vCPUs (AMD EPYC), summing to 8.2 min.", "r²SCAN single point, 3 runs: from 18 s (32 atoms, 48 k-points) to 21 s (32 atoms, 4×4×4 k-mesh) on 4 vCPUs (AMD EPYC), summing to 59 s.", "r²SCAN relaxation in a fixed cell, 8 runs (cell with vacuum): from 17 s (64 atoms, 4 k-points, 8 steps) to 62 s (96 atoms, 25 k-points, 7 steps) on 16 vCPUs (AMD EPYC), summing to 4.5 min.", "r²SCAN single point with band energies, 2 runs (96 atoms, cell with vacuum): 54 s (16 k-points, bands at 13 k-points) and 83 s (63 k-points, bands at 16 k-points) on 16 vCPUs (AMD EPYC).", "r²SCAN single point with band energies, 2 runs (32 atoms, bands at 1 k-point): 14 s (32 k-points) and 15 s (36 k-points) on 4 vCPUs (AMD EPYC).", "HSE06 single point with band energies (32 atoms, 36 k-points, bands at 5 k-points): 34 s on 16 vCPUs (AMD EPYC).", "HSE06 single point, 3 runs (64 atoms, cell with vacuum): from 37 s (4 k-points) to 2.1 min (12 k-points) on 16 vCPUs (AMD EPYC), summing to 4.7 min.", "Together these used 12 vCPU-hours.", "These runs were for 4 cuts of its faces together."]}}